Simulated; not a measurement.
{"formula": "SmDyCF2", "space_group": "P3m1", "property": "effective masses", "method": {"name": "r²SCAN without spin–orbit coupling or phonons, as the bare bands' conductivity masses, averaged over each edge's carriers at 300 K", "program": "Our DFT code and BoltzTraP2 26.3.1", "known_error": "We have no test with 4f electrons in the core, and in our tests against HSE06 with spin–orbit coupling, r²SCAN's mean masses were 8% off for the electrons of 12 semiconductors and 13% off for the holes of nine, which were mostly too light."}, "notes": ["A carrier's mass is the harmonic mean over directions.", "The distance to the next band is the least at one k-point, among the states within 0.1 eV of the edge.", "Real 4f levels, which are left out, can lie within the gap, and then take the place of a band edge.", "Coordinates of k are in the reciprocal axes of the conventional cell.", "The remaining notes are on the crystal's structure and ground state.", "Sm and Dy are calculated as trivalent, with their 4f electrons held in the core, so those moments and levels are left out. Their PAW files are pslibrary's, regenerated with an added f projector that was set by agreement with VASP.", "Sm's empty 4f level may really lie below the conduction band, and narrow the gap. Sm is really divalent in salts such as its diiodide, but is held trivalent here. So this crystal may really lie above a mixture that holds Sm²⁺.", "The gap in r²SCAN is typically 20 to 30% too narrow, by our tests."], "caution": "Some of these results are doubtful; see the notes after them.", "structure": {"cell": {"a": 3.716, "c": 6.377}, "sites": [["Sm", "1a", 0, 0, 0], ["Dy", "1b", "1/3", "2/3", 0.4322], ["C", "1c", "2/3", "1/3", 0.2176], ["F", "1a", 0, 0, 0.5913], ["F", "1b", "1/3", "2/3", 0.8136]], "relaxed_in": "r²SCAN", "starting_structure": "a calculated one from the Open Quantum Materials Database"}, "values": {"electron_mass_mₑ": 0.56, "electron_masses_by_direction_mₑ": {"in the ab plane": 0.48, "along c": 0.85}, "electron_density_of_states_mass_mₑ": 1.4, "effective_density_of_conduction_states_at_300_K_per_cm3": 4.1e+19, "conduction_bottom_at": "M", "distance_to_the_next_conduction_band_eV": 3.01, "hole_mass_mₑ": 2.5, "hole_masses_by_direction_mₑ": {"in the ab plane": 1.8, "along c": 12}, "hole_density_of_states_mass_mₑ": 9.0, "effective_density_of_valence_states_at_300_K_per_cm3": 6.7e+20, "valence_top_at": "near k = (0, 0.06, 0.33)", "distance_to_the_next_valence_band_eV": 0.0}, "ground_state": {"method": "r²SCAN", "program": "our DFT code", "energy_above_hull_meV_per_atom": 4, "magnetic_order_without_4f_moments": "none"}, "notes_on_the_results": {"notes": ["HSE06 puts the valence top at A, so the holes' masses may differ from these."]}, "run_times": {"this_property": ["Our DFT code, r²SCAN single point with band energies, 6 runs (5 atoms, 144 k-points): from 7 s (bands at 1 k-point) to 17 s (bands at 320 k-points) on 4 vCPUs (Intel Xeon), summing to 81 s.", "BoltzTraP2, band interpolation and Boltzmann transport (5 atoms, 3 bands, 582 irreducible k-points): 14 s on 4 vCPUs (AMD EPYC).", "Together these used 6.3 vCPU-minutes."]}}